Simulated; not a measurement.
{"title": "an adsorbed ReBr taking Br from the terrace, and leaving as ReBr₂, on Re(0001) with 1 Br on the cell's terrace", "sort": "a metal adatom's uptake of a ligand, and its desorption", "process": "chemical etching, by neutral molecules or atoms in a vacuum, with no ions, light or solvent", "equation": "*ReBr + *Br → ReBr₂(g)", "notation": "A star marks an atom or group that is bound to the metal, and (g) one molecule in the gas. The adatom is written with every ligand that touches it, whether or not that also touches the terrace.", "surface": "Re(0001), with one Re adatom as *ReBr, and 1 further Br on the terrace in each cell (1.0 per nm²). A learned potential relaxed 240 arrangements, and DFT 3 of the lowest that have just those ligands on the adatom, a further Br near it and a whole terrace. The lowest that kept those ligands and the terrace in DFT is used, and another form may be lower.", "series": [{"series": "A metal's adatom takes a ligand from the terrace and desorbs (the element that it takes: Br; the atoms of that element that it already has: 1; its other ligands, which are O atoms: 0; the atoms of that element on the cell's terrace: 1)", "what_changes": "the metal and its face", "here": "Re on Re(0001)"}, {"series": "A metal's adatom takes a ligand from the terrace and desorbs (the metal and its face: Re on Re(0001); the atoms of that element that it already has: 1; its other ligands, which are O atoms: 0; the atoms of that element on the cell's terrace: 1)", "what_changes": "the element that it takes", "here": "Br"}, {"series": "A metal's adatom takes a ligand from the terrace and desorbs (the metal and its face: Re on Re(0001); the element that it takes: Br; its other ligands, which are O atoms: 0; the atoms of that element on the cell's terrace: 1)", "what_changes": "the atoms of that element that it already has", "here": 1}, {"series": "A metal's adatom takes a ligand from the terrace and desorbs (the metal and its face: Re on Re(0001); the element that it takes: Br; the atoms of that element that it already has: 1; its other ligands, which are O atoms: 0)", "what_changes": "the atoms of that element on the cell's terrace", "here": 1}], "method": {"slab": "The slab was cut from the bulk crystal, with 4 atomic layers. The lowest 2 are held at the bulk's places. For this record DFT relaxed all but the 32 held atoms of the slab's 67 (Re₆₅Br₂), in a periodic cell of 11.01 by 11.01 Å at 120° (1.05 nm²) that is 22.5 Å high.", "dft": "Plane-wave PAW DFT, with a cutoff of 510 eV (around which the plane waves fade out), a 3×3 mesh of k-points centred on Γ, Gaussian smearing of 0.2 eV and a dipole correction. Each gas is one molecule in a box, at the same cutoff. Structures were converged on r²SCAN+rVV10's own forces, to 0.03 eV/Å unless a doubt says otherwise, by our optimiser, in which a learned potential only chooses the next point. Each energy is then a single point with a search for lower electronic states, magnetic ones included. The values in rev-vdW-DF2 and RPBE are such single points on r²SCAN+rVV10's structures, and not those methods' own minima or saddles. RPBE has no dispersion term, so can put a state that dispersion binds, as it does a large adsorbed molecule, far too high.", "search": "Paths were searched with the potential PET-MAD (PET-MAD-S 1.6, learned from r²SCAN without spin), with D3(BJ) added. From 2 choices of reacting atoms it relaxed 95 poses with the bonds half made, tried to climb from 1 of them to saddles, and drove the bonds from 10 other starts, and found 10 paths, repeats included. The choices were of these sorts: with Br pulled along the terrace; with Br pulled off the terrace. 5 of the lowest paths were then tried in DFT. The record gives the lowest, preferring those without side reactions. Each saddle has a negative curvature in DFT, and was followed down on both sides. A lower path, or another reaction altogether, may exist. Beside those counts, a second search from 21 new starts, with another learned potential, offered DFT two further paths. The path that is given came from it. A further search with the first potential set a terrace's Br down all around the group, and pulled it in from 6 places where it came to rest. That gave no path, or none that looked clearly better, for DFT to follow. The path leaves out a move of over 1 Å on the terrace. So a learned potential tried 264 hops, turns and uptakes, in search of a whole route, with any minima that the terrace's symmetry or an exchange of like atoms relates taken as one. DFT sized 1 route, by a few steps of relaxation at new minima, and across the proposed modes of new saddles.", "zero_point_terms": "They are harmonic, from the vibrations of 9 atoms at and around the reacting bonds, with all the others held.", "warnings": "The optimiser's points go through the program's interface for dynamics, which can warn of a trajectory's energy whenever the search jumps to an unrelated structure. A real change of electronic state at a given structure shows against its single point, and is then listed as a doubt."}, "known_errors": ["This sort of step hasn't been checked against measurements. In a related check of 14 measured bonds of H, O, Cl and I atoms to metals, r²SCAN+rVV10 overbound by a mean 12% (28% in the four with a halogen), where RPBE erred by 5%.", "In 25 such steps whose site and path were searched again, from other seeds and harder, the barrier moved by a mean 0.09 eV (16%). It fell by 0.1 to 0.2 eV in four, and rose by 0.1 to 0.5 eV in six. ", "Energies are electronic ones, extrapolated to no smearing, with no zero-point, thermal or entropy terms and no spin–orbit coupling. They hold for this slab and coverage, and the slab's size wasn't varied for this case.", "The adatom stands for one that a step edge, an ion or earlier etching has supplied, and the cost of making it isn't included. Real metals often etch through a thicker reacted layer, or as dimers and trimers, which weren't calculated."], "doubts": ["The leaving molecule has an open shell, for which semilocal DFT without spin–orbit coupling is less sure. That bears only on the energies to the gas."], "reacting_bonds": {"mechanism_searched": "The adatom binds one more Br, which may also stay bound to the terrace. The path ends at the adsorbed ReBr₂, if that has a minimum, and the desorption is then given only as an energy.", "bonds_to_form": ["Re65–Br67"], "bonds_free_to_break_or_stay": ["Re53–Br67", "Re52–Br67", "Re56–Br67"]}, "outcome": "One saddle was found on the path. The step's largest rise is from the surface before the step to the products apart. The barrier counts from before a move of 2.3 Å to the path's start, whose own saddle wasn't located. At the path's end the new ligand is on 1 terrace atom.", "values": [{"quantity": "barrier", "definition": "The energy of the saddle less that of the surface before the step. The path itself starts 0.57 eV above the latter, and no saddle between those two was converged.", "eV": {"r²SCAN+rVV10": 0.79, "rev-vdW-DF2": 0.7, "RPBE": 0.92}, "agreement": "The slab's 2 methods with dispersion span 0.09 eV, or 11% of r²SCAN+rVV10's value.", "zero_point_term_to_add_eV": {"r²SCAN+rVV10": -0.01}}, {"quantity": "reverse barrier", "definition": "The energy of the saddle less that of the path's end.", "eV": {"r²SCAN+rVV10": 0.52, "rev-vdW-DF2": 0.51, "RPBE": 0.58}, "agreement": "The slab's 2 methods with dispersion span 0.01 eV, or 2% of r²SCAN+rVV10's value.", "zero_point_term_to_add_eV": {"r²SCAN+rVV10": -0.01}}, {"quantity": "largest rise", "definition": "Each method's own largest rise from one state to a later one, between the reactants and the products, among the states that it calculated. In r²SCAN+rVV10 it's from the surface before the step to the products apart.", "eV": {"r²SCAN+rVV10": 6.33, "rev-vdW-DF2": 6.52, "RPBE": 4.92}, "agreement": "The slab's 2 methods with dispersion span 0.19 eV, or 3% of r²SCAN+rVV10's value.", "zero_point_term_to_add_eV": {"r²SCAN+rVV10": -0.03}}, {"quantity": "reaction energy", "definition": "The energy of the products apart less that of the surface before the step. It's negative where the step releases energy. The surface after was relaxed from this path's end, and may not be in its lowest form.", "eV": {"r²SCAN+rVV10": 6.33, "rev-vdW-DF2": 6.52, "RPBE": 4.92}, "agreement": "The slab's 2 methods with dispersion agree on the sign, and span 0.19 eV, or 3% of r²SCAN+rVV10's value. RPBE, without dispersion, has the same sign as r²SCAN+rVV10.", "zero_point_term_to_add_eV": {"r²SCAN+rVV10": -0.03}}, {"quantity": "reaction energy before anything leaves", "definition": "The energy of the path's end less that of the surface before the step. The path's end may not be the adsorbed product's lowest form.", "eV": {"r²SCAN+rVV10": 0.26, "rev-vdW-DF2": 0.2, "RPBE": 0.33}, "agreement": "The slab's 2 methods with dispersion agree on the sign, and span 0.06 eV, or 23% of r²SCAN+rVV10's value. RPBE, without dispersion, has the same sign as r²SCAN+rVV10.", "zero_point_term_to_add_eV": {"r²SCAN+rVV10": 0.0}}, {"quantity": "desorption energy of what leaves", "definition": "The energy of the products apart less that of the path's end. It includes the surface's relaxation afterwards, and no barrier to it was searched for. The path's end may not be the adsorbed product's lowest form.", "eV": {"r²SCAN+rVV10": 6.07, "rev-vdW-DF2": 6.32, "RPBE": 4.59}, "agreement": "The slab's 2 methods with dispersion agree on the sign, and span 0.25 eV, or 4% of r²SCAN+rVV10's value. RPBE, without dispersion, has the same sign as r²SCAN+rVV10.", "zero_point_term_to_add_eV": {"r²SCAN+rVV10": -0.03}}], "rate_constants": {"about": "log₁₀ of rates in s⁻¹ over one saddle at one site, by harmonic transition-state theory. Each takes its method's energies, and r²SCAN+rVV10's quantum vibrations of the atoms that the zero-point terms cover, with those under 50 cm⁻¹ raised to that. The spread is that of the methods with dispersion. It isn't the whole error, since tunnelling, other paths, anharmonic motion and the other atoms' entropy are left out. None is given where a barrier is too low for the theory, or from a molecule that the method binds by under 3kT. They haven't been checked against measurements, and aren't rates of growth or etching.", "tables": [{"of": "From the surface before the step over the saddle. The products lie above this saddle, so the whole step can be far slower.", "rates": [{"celsius": 25, "log10_per_second": {"r²SCAN+rVV10": -0.5, "rev-vdW-DF2": 0.9, "RPBE": -2.7}, "spread_in_decades": 1.4}, {"celsius": 250, "log10_per_second": {"r²SCAN+rVV10": 5.2, "rev-vdW-DF2": 6.0, "RPBE": 3.9}, "spread_in_decades": 0.8}, {"celsius": 600, "log10_per_second": {"r²SCAN+rVV10": 8.2, "rev-vdW-DF2": 8.7, "RPBE": 7.5}, "spread_in_decades": 0.5}]}, {"of": "Backwards from the path's end over the saddle.", "rates": [{"celsius": 25, "log10_per_second": {"r²SCAN+rVV10": 3.9, "rev-vdW-DF2": 4.1, "RPBE": 2.9}, "spread_in_decades": 0.2}, {"celsius": 250, "log10_per_second": {"r²SCAN+rVV10": 7.7, "rev-vdW-DF2": 7.8, "RPBE": 7.1}, "spread_in_decades": 0.1}, {"celsius": 600, "log10_per_second": {"r²SCAN+rVV10": 9.7, "rev-vdW-DF2": 9.8, "RPBE": 9.3}, "spread_in_decades": 0.1}]}]}, "notes": ["A separate search found no form of the adsorbed product that lies more than 0.05 eV below the path's end in r²SCAN+rVV10."], "states": {"about": "All of these are r²SCAN+rVV10's, unless a key names another method. An atom's number is its place in the cell, and a bonded neighbour is any atom within about 1.3 times the sum of the covalent radii, which at a saddle can be a mere contact. Energies count from the surface before the step, with any arriving gas far away. An imaginary wavenumber is from DFT's curvature along a direction that the optimiser's model gave, so its size is a lower limit. Atoms' moments are Hirshfeld's. Where a molecule has no bound empty level, its LUMO is a state of its box. A d band's centre is taken from 10 eV below the Fermi level to 5 eV above. The dipole is the whole cell's, and is positive where its positive end is on top.", "in_order": [{"state": "the surface before the step", "is": "a minimum", "energy_eV": 0.0, "lengths_Å": {"Re65–Br67": 4.79, "Re53–Br67": 2.66, "Re52–Br67": 2.63, "Re56–Br67": 2.63}, "bonded_neighbours_Å": {"Re52": "Br67 2.63, 9 Re at 2.64 to 2.86", "Re53": "9 Re at 2.63 to 2.86, Br67 2.66", "Re56": "Br67 2.63, 9 Re at 2.64 to 2.86", "Re65": "Br66 2.41, Re59 2.42, Re58 2.43, Re54 2.43", "Br67": "Re56 2.63, Re52 2.63, Re53 2.66"}, "bader_charges_e": {"Re52": 0.04, "Re53": 0.1, "Re56": 0.04, "Re65": 0.22, "Br67": -0.42}, "work_function_eV": 5.31, "d_band_centres_from_the_fermi_level_eV": {"Re52": -0.78, "Re53": -0.88, "Re56": -0.78, "Re65": -0.7}, "dipole_e_Å": 0.0}, {"state": "the path's start", "is": "a minimum", "energy_eV": 0.57, "lengths_Å": {"Re65–Br67": 4.04, "Re53–Br67": 2.67, "Re52–Br67": 2.64, "Re56–Br67": 3.9}, "other_bonds_since_the_reactants": "Re49–Br67 and Re59–Br66 formed"}, {"state": "the saddle", "is": "a saddle", "energy_eV": 0.79, "lengths_Å": {"Re65–Br67": 3.13, "Re53–Br67": 2.62, "Re52–Br67": 3.18, "Re56–Br67": 4.19}, "angles_deg": {"Re53–Br67–Re65": 62, "Re52–Br67–Re65": 118, "Re56–Br67–Re65": 94}, "imaginary_wavenumber_per_cm": 73, "bonded_neighbours_Å": {"Re52": "9 Re at 2.60 to 2.77", "Re53": "Br67 2.62, 10 Re at 2.70 to 3.00", "Re56": "9 Re at 2.61 to 2.77", "Re65": "Re54 2.33, Re58 2.35, Re59 2.80, Re53 3.00, Br66 2.48", "Br67": "Re53 2.62, Re49 2.72"}, "bader_charges_e": {"Re52": -0.02, "Re53": 0.05, "Re56": -0.07, "Re65": 0.16, "Br67": -0.46}, "work_function_eV": 4.72, "dipole_e_Å": 0.33, "other_bonds_since_the_reactants": "Re49–Br67 and Re59–Br66 formed"}, {"state": "the path's end", "is": "a minimum", "energy_eV": 0.26, "lengths_Å": {"Re65–Br67": 2.46, "Re53–Br67": 2.77, "Re52–Br67": 4.04, "Re56–Br67": 4.05}, "bonded_neighbours_Å": {"Re52": "9 Re at 2.62 to 2.76", "Re53": "10 Re at 2.69 to 3.03, Br67 2.77", "Re56": "9 Re at 2.62 to 2.76", "Re65": "Re54 2.37, Re58 2.37, Re53 3.03, Re59 3.04, Br66 2.44, Br67 2.46", "Br67": "Re65 2.46, Re53 2.77"}, "bader_charges_e": {"Re52": -0.06, "Re53": 0.06, "Re56": -0.06, "Re65": 0.37, "Br67": -0.45}, "work_function_eV": 4.77, "dipole_e_Å": 0.3, "other_bonds_since_the_reactants": "Re53–Re65 and Re59–Br66 formed, and Re59–Re65 parted"}, {"state": "the surface after the step", "is": "a minimum", "bonded_neighbours_Å": {"Re52": "9 Re at 2.63 to 2.75", "Re53": "9 Re at 2.62 to 2.75", "Re56": "9 Re at 2.63 to 2.75"}, "bader_charges_e": {"Re52": -0.08, "Re53": -0.08, "Re56": -0.08}, "work_function_eV": 5.12, "dipole_e_Å": 0.11}, {"state": "the leaving gas", "is": "a molecule of ReBr₂", "lengths_Å": {"Re65–Br67": 2.41}, "bonded_neighbours_Å": {"Re65": "Br67 2.41, Br66 2.41", "Br67": "Re65 2.41"}, "bader_charges_e": {"Re65": 0.99, "Br67": -0.5}, "moments_muB": {"molecule": 5.0, "Re65": 4.52, "Br66": 0.24, "Br67": 0.24}, "homo_lumo_gap_eV": {"r²SCAN+rVV10": 2.16}}]}, "structures": {"about": "Positions in Å of the reacting groups and the atoms that hold them, with the vacuum along +z. The minima and saddles are r²SCAN+rVV10's. The slab is periodic in its plane, so two bonded atoms may be printed a cell apart.", "the path's start": "Re49 1.36 0.77 12.65; Re52 2.76 -1.58 12.65; Re53 4.12 0.81 12.74; Re54 2.62 3.17 12.67; Re56 5.52 -1.59 12.60; Re58 5.61 3.13 12.67; Re59 4.13 5.59 12.73; Re65 4.12 3.69 14.42; Br66 4.22 5.84 15.67; Br67 2.69 -0.08 14.81", "the saddle": "Re49 1.36 0.76 12.65; Re52 2.76 -1.59 12.60; Re53 4.13 0.81 12.76; Re54 2.58 3.19 12.64; Re56 5.51 -1.58 12.61; Re58 5.63 3.16 12.66; Re59 4.13 5.56 12.76; Re65 4.07 3.31 14.42; Br66 4.14 5.53 15.53; Br67 2.77 0.52 14.97", "the path's end": "Re49 1.36 0.78 12.59; Re52 2.75 -1.59 12.60; Re53 4.13 0.79 12.70; Re54 2.63 3.18 12.72; Re56 5.51 -1.59 12.60; Re58 5.62 3.18 12.72; Re59 4.13 5.59 12.69; Re65 4.13 3.19 14.55; Br66 4.13 5.46 15.45; Br67 4.12 0.91 15.47"}, "run_times": ["search for an adatom's site with the learned potential PET-MAD and D3(BJ), 2 runs (67 atoms): 527 to 608 s each on 16 vCPUs (AMD EPYC).", "r²SCAN+rVV10 relaxation, with the learned potential PET-MAD choosing the steps, 7 runs (64 to 67 atoms): 108 to 488 s each on 16 vCPUs (AMD EPYC, Intel Xeon, Intel Xeon 6975P-C, Intel Xeon Platinum 8175M).", "r²SCAN+rVV10 single point, with a search for lower electronic states, 10 runs (64 to 67 atoms): 511 to 1,704 s each on 16 vCPUs (AMD EPYC, Intel Xeon).", "r²SCAN+rVV10 relaxations of a molecule in the DFT code, from several shapes and spins (3 atoms): 3,145 s on 8 vCPUs (AMD EPYC 9755).", "search for the step's paths with the learned potential PET-MAD and D3(BJ) (67 atoms): 1,534 s on 16 vCPUs (Intel Xeon).", "starts for a second search with the learned potential PET-MAD and D3(BJ) (67 atoms): 208 s on 8 vCPUs (AMD EPYC).", "searches for saddles and their ends with a learned potential, and not DFT, 6 runs (67 atoms): 38 to 100 s each on one shared H100.", "single points on a second search's paths with the learned potential PET-MAD and D3(BJ) (67 atoms): 45 s on 4 vCPUs (AMD EPYC).", "r²SCAN+rVV10 search for saddles and their ends in the DFT code, with the learned potential PET-MAD choosing the steps (67 atoms): 2,779 s on 16 vCPUs (Intel Xeon).", "r²SCAN+rVV10 relaxation of a molecule in the DFT code, with the learned potential PET-MAD choosing the steps, 2 runs (3 atoms): 105 to 150 s each on 8 vCPUs (Intel Xeon).", "r²SCAN+rVV10 single point of a molecule in the DFT code, with a search for lower electronic states, 2 runs (3 atoms): 71 to 92 s each on 8 vCPUs (Intel Xeon).", "rev-vdW-DF2 single point of a molecule in the DFT code, with a search for lower electronic states (3 atoms): 70 s on 8 vCPUs (Intel Xeon).", "RPBE single point of a molecule in the DFT code, with a search for lower electronic states (3 atoms): 35 s on 8 vCPUs (Intel Xeon).", "rev-vdW-DF2 single point, with a search for lower electronic states, 2 runs (67 atoms): 385 to 901 s each on 16 vCPUs (Intel Xeon).", "RPBE single point, with a search for lower electronic states, 2 runs (67 atoms): 201 to 718 s each on 16 vCPUs (AMD EPYC, Intel Xeon).", "rev-vdW-DF2 single points on 3 structures in the DFT code, with a search for lower electronic states (67 atoms): 2,394 s on 16 vCPUs (Intel Xeon).", "RPBE single points on 3 structures in the DFT code, with a search for lower electronic states (67 atoms): 1,970 s on 16 vCPUs (Intel Xeon).", "r²SCAN+rVV10 force constants by finite differences in the DFT code, 4 runs (64 to 67 atoms): 1,232 to 3,610 s each on 16 vCPUs (AMD EPYC, Intel Xeon).", "r²SCAN+rVV10 force constants by finite differences in the DFT code (3 atoms): 264 s on 8 vCPUs (Intel Xeon).", "search for paths from an adatom's other sides with the learned potential PET-MAD and D3(BJ) (67 atoms): 1,448 s on 16 vCPUs (Intel Xeon).", "relaxations with a learned potential, and not DFT (67 atoms): 1 s on one shared H100.", "r²SCAN+rVV10 rough relaxation of a proposed saddle across its mode in the DFT code, with the learned potential PET-MAD choosing the steps, 2 runs (67 atoms): 115 to 187 s each on 16 vCPUs (AMD EPYC 9755).", "r²SCAN+rVV10 rough relaxation of a proposed minimum in the DFT code, with the learned potential PET-MAD choosing the steps (67 atoms): 139 s on 16 vCPUs (AMD EPYC 9755)."]}